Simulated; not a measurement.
{"formula": "CaPdZnSi2", "space_group": "I-4m2", "property": "electron–phonon coupling and superconductivity", "method": {"name": "Harmonic phonons and their coupling to the electrons by linear response in r²SCAN, without spin–orbit coupling, and then the isotropic Eliashberg equations, with an assumed μ* of 0.13, the conventional value (arXiv:cond-mat/9604124), which we take at the phonons' root mean square energy", "program": "dft", "known_error": "In our tests on 39 superconductors it gave 0.3 to 5.5 times the measured transition temperature, and typically 1.3 times, on 20 its λ was typically 1.5 times the value inferred from experiment, and a few metals that hardly superconduct, or don't, got transitions of up to 12 K."}, "notes": ["The mesh of phonons stands for a supercell 12 Å wide. The electrons' smearing of 0.4 eV, with which the phonons were calculated, can hide a weak charge-density wave. For the sums over the Fermi surface, the phonons and their coupling were interpolated onto a much denser mesh.", "A transition temperature of zero means that none was found down to 0.1 K."], "values": {"electron_phonon_coupling_lambda": 0.26, "lambda_by_the_element_that_moves": {"Ca": 0.03, "Pd": 0.08, "Zn": 0.05, "Si": 0.1}, "three_lowest_branches_share_of_lambda_percent": 32, "most_strongly_coupled_share_of_the_zone_that_gives_half_of_lambda_percent": 43, "superconducting_temperature_K": 0.0, "superconducting_temperature_at_other_mu_star_K": {"0.10": 0, "0.16": 0}, "superconducting_temperature_anisotropic_K": 0.0, "sommerfeld_coefficient_with_phonon_enhancement_mJ_per_K2_per_mol_of_formula_units": 3.9, "states_of_both_spins_at_fermi_level_per_eV_per_atom": 0.26, "plasma_energy_eV": 5.2, "root_mean_square_fermi_speed_1e6_m_per_s": 0.83, "coupling_weighted_logarithmic_mean_phonon_energy_meV": 19, "coupling_weighted_root_mean_square_phonon_energy_meV": 26, "lambda_times_mean_square_phonon_energy_meV2": 180, "phonon_energy_below_which_half_of_lambda_lies_meV": 17, "highest_phonon_energy_meV": 53}, "structure": {"cell": {"a": 4.109, "c": 10.266}, "sites": [["Ca", "2a", 0, 0, 0], ["Pd", "2c", 0, 0.5, 0.25], ["Zn", "2d", 0, 0.5, 0.75], ["Si", "4e", 0, 0, 0.3859]], "relaxed_in": "r²SCAN", "starting_structure": "a calculated one from the Open Quantum Materials Database"}, "ground_state": {"method": "r²SCAN", "program": "dft", "energy_above_hull_meV_per_atom": 0, "magnetic_order": "none"}, "notes_on_the_results": {"notes": ["With an eighth of the points on the mesh for the Fermi surface, λ comes out within 1%. The full mesh's density of states is within 3% of the converged one. The phonons' own mesh wasn't refined. At q = (0.5, 0, 0.5) in the reciprocal axes of the cell that is given, where a distortion would double the primitive cell, the phonons are merely interpolated, so an instability there could be missed."]}, "run_times": {"this_property": ["r²SCAN single point, 2 runs (5 atoms): 7 s (128 k-points) and 17 s (972 k-points) on 4 vCPUs (Intel Xeon).", "r²SCAN relaxation (5 atoms, 512 k-points, 5 steps): 22 s on 4 vCPUs (Intel Xeon).", "r²SCAN DFPT electron–phonon coupling with its ground state, Boltzmann resistivity and Eliashberg equations (5 atoms, 432 k-points, 16-point q-mesh, 16,000-point fine k- and q-mesh): 81 min on 16 vCPUs (Intel Xeon).", "Together these used 22 vCPU-hours."]}}